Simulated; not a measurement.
{"material": "amorphous Hf₆₅Ta₃₅ oxide", "family": "amorphous high-κ oxides", "design": {"base": "Ta", "second": "Hf", "second_percent": 65, "third": null, "third_percent": 0, "fourth": null, "fourth_percent": 0, "nitrogen": 0}, "nominal_atomic_percent": {"Hf": 20.47, "O": 68.5, "Ta": 11.02}, "method": "One cell of this glass, which learned potentials quenched from the melt and DFT then relaxed. One cell's values scatter about the glass's. Springs kept the hot anions from pairing. So fast a quench leaves more disorder than a real glass has, and the composition may really crystallise or unmix. VASP then calculated the cells in r²SCAN+rVV10 at one k-point, without spin. A cell counts as relaxed if no force is over 0.15 eV/Å. A learned potential proposes how the ions follow a strain or a field, and directions in which it slides are pinned. That can leave one cell's modulus a fifth too high. The moduli are Voigt's averages, an upper bound. Neighbours are counted within 1.32 times the cation's usual distance to its three nearest anions, and their means are over the cations. The mean bond length averages each kind of bond's median. The formation energy is from the elements' crystals and molecules, whose runs had their own cutoff and k-meshes, with no correction. The electrons' responses are plain r²SCAN's. The spectrum is of independent electrons on a finer mesh, with the empty bands raised by HSE06's shift. Tauc's line is fitted where α is 30,000 to 200,000 per cm, and no gap is given where it ends well below the cells' lowest transitions. The index is at 633 nm, from ε∞ in a finite field, with that spectrum's dispersion.", "check_against_measurements": {"summary": "Against measurements on dense films and bulk glasses of oxides and oxynitrides, this method's mean error, and its root-mean-square error in a change, were: density 1% low and 5% (45 cases); Young's modulus 18% low and 21% (29 cases); index 1% high and 3% (34 cases); dielectric constant κ 3% low and 37% (76 cases); Tauc gap 13% low and 23% (31 cases, and 1 with no value). Over amorphous materials of all sorts, they were 1% high and 2% for 50 bond lengths, and 1% high and 13% for 53 coordination numbers. No formation energy or thermal conductivity was compared.", "properties": {"density": {"bar": "met", "least_change_taken_as_resolved": "12%"}, "Young's modulus": {"bar": "missed, with an error in a change of 21% (23% among films), against a bar of 11% and 64% for predicting no change", "least_change_taken_as_resolved": "26%"}, "refractive index": {"bar": "missed, with an error in a change of 4.1% among films, against a bar of 3.5% and 19% for predicting no change", "least_change_taken_as_resolved": "7%"}, "dielectric constant κ": {"bar": "missed, with an error in a change of 37% (45% among films), against a bar of 15% and 90% for predicting no change", "least_change_taken_as_resolved": "57%"}, "Tauc gap": {"bar": "missed, with an error in a change of 23%, against a bar of 9% and 39% for predicting no change", "least_change_taken_as_resolved": "26%"}, "mean bond length": {"bar": "missed, with an error in a change of 2.7% among films, against a bar of 2% and 22% for predicting no change", "least_change_taken_as_resolved": "4%"}, "mean coordination number": {"bar": "missed, with an error in a change of 13% (15% among films), against a bar of 10% and 69% for predicting no change", "least_change_taken_as_resolved": "17%"}}}, "atoms_in_the_cell": {"Hf": 21, "O": 67, "Ta": 10}, "density_g_per_cm3": 8.879, "youngs_modulus_gpa": 143.637, "mean_coordination": 6.258, "mean_bond_length_angstrom": 2.072, "formation_energy_ev_per_atom": -3.479, "static_dielectric_constant": 17.593, "refractive_index": 2.106, "tauc_gap_ev": 4.889, "bulk_modulus_gpa": 115.855, "shear_modulus_gpa": 55.528, "electronic_dielectric_constant": 4.289, "hse06_gap_between_levels_at_gamma_ev": 4.925, "failures": [], "structure_from_the_learned_potential": {"cubic_cell_side_angstrom": 10.771, "positions_angstrom": {"Hf": [[5.439, 7.447, 5.014], [0.291, 3.97, 0.567], [5.909, 0.239, 5.16], [9.525, 10.219, 6.7], [5.443, 4.441, 7.039], [10.328, 9.261, 9.753], [1.356, 0.591, 4.953], [3.523, 3.235, 0.65], [8.997, 1.672, 9.112], [3.139, 5.763, 2.924], [7.959, 7.282, 7.253], [3.307, 3.054, 5.421], [2.228, 6.407, 10.451], [5.108, 8.977, 7.919], [5.613, 2.742, 3.288], [5.5, 6.735, 10.367], [3.624, 1.063, 8.079], [9.462, 7.57, 3.926], [2.34, 8.648, 6.21], [7.639, 4.429, 9.522], [9.122, 6.533, 0.231]], "O": [[3.989, 5.526, 0.609], [7.0, 5.657, 0.505], [2.065, 4.294, 10.339], [6.909, 2.206, 4.937], [9.469, 3.633, 8.6], [0.297, 6.156, 0.216], [10.484, 3.143, 2.366], [3.162, 7.578, 4.106], [8.997, 8.484, 0.109], [6.775, 0.666, 3.166], [9.161, 4.47, 0.196], [7.891, 10.711, 5.429], [1.403, 8.446, 9.93], [0.482, 8.377, 3.302], [5.669, 5.133, 9.068], [8.835, 5.558, 6.51], [5.299, 2.128, 1.296], [4.365, 1.512, 4.443], [7.336, 7.011, 4.123], [0.166, 10.375, 0.565], [2.255, 0.559, 9.614], [9.082, 1.678, 7.031], [1.385, 4.847, 2.257], [1.865, 2.243, 1.17], [5.584, 9.304, 3.93], [5.015, 4.045, 5.005], [0.339, 4.095, 6.465], [4.515, 2.611, 7.123], [1.533, 2.512, 4.353], [6.581, 10.514, 0.771], [5.129, 6.217, 3.314], [1.608, 6.148, 8.514], [7.256, 3.697, 7.528], [10.177, 0.14, 8.653], [7.354, 2.586, 10.32], [9.302, 1.002, 2.496], [3.038, 9.756, 1.269], [4.416, 2.177, 9.748], [6.398, 7.824, 8.911], [2.347, 1.464, 6.548], [7.268, 0.535, 9.052], [3.903, 3.799, 2.618], [7.002, 4.18, 2.871], [10.322, 2.077, 10.707], [10.298, 5.716, 4.169], [2.434, 7.306, 1.704], [0.741, 9.911, 6.416], [9.179, 8.714, 8.115], [1.15, 7.107, 6.037], [8.445, 6.252, 9.051], [9.421, 3.108, 4.739], [8.768, 6.5, 2.213], [2.729, 9.863, 4.64], [6.178, 7.833, 1.461], [4.731, 10.392, 9.575], [6.49, 8.713, 6.405], [4.115, 7.728, 6.605], [3.845, 7.814, 9.843], [8.45, 9.132, 2.878], [1.311, 0.098, 2.909], [6.239, 6.177, 6.408], [10.154, 0.516, 4.914], [3.304, 4.746, 6.926], [9.145, 8.303, 5.731], [2.201, 4.899, 4.659], [3.027, 9.583, 7.929], [5.05, 0.052, 6.962]], "Ta": [[6.025, 1.142, 10.393], [0.421, 4.13, 3.852], [6.773, 9.499, 2.337], [8.56, 1.369, 4.208], [9.109, 3.717, 6.671], [2.878, 9.699, 10.166], [6.901, 5.979, 2.516], [0.242, 1.116, 1.581], [1.583, 5.478, 6.817], [2.194, 8.894, 2.881]]}}, "structure_relaxed_by_dft": {"cubic_cell_side_angstrom": 10.743, "positions_angstrom": {"Hf": [[5.427, 7.417, 5.012], [0.301, 3.958, 0.543], [5.877, 0.252, 5.159], [9.496, 10.191, 6.674], [5.417, 4.43, 7.054], [10.308, 9.234, 9.721], [1.36, 0.593, 4.935], [3.528, 3.238, 0.645], [8.969, 1.669, 9.069], [3.133, 5.756, 2.91], [7.934, 7.265, 7.251], [3.303, 3.058, 5.4], [2.219, 6.397, 10.416], [5.087, 8.939, 7.914], [5.598, 2.744, 3.279], [5.483, 6.727, 10.369], [3.596, 1.066, 8.046], [9.446, 7.552, 3.928], [2.324, 8.627, 6.199], [7.617, 4.413, 9.509], [9.101, 6.521, 0.239]], "O": [[3.982, 5.51, 0.633], [6.99, 5.637, 0.513], [2.076, 4.287, 10.292], [6.884, 2.194, 4.936], [9.438, 3.63, 8.569], [0.302, 6.139, 0.222], [10.448, 3.125, 2.334], [3.162, 7.563, 4.088], [8.972, 8.47, 0.115], [6.756, 0.673, 3.159], [9.141, 4.459, 0.188], [7.858, 10.675, 5.414], [1.403, 8.407, 9.9], [0.484, 8.367, 3.311], [5.643, 5.116, 9.067], [8.791, 5.547, 6.473], [5.29, 2.138, 1.287], [4.344, 1.508, 4.423], [7.322, 6.994, 4.133], [0.208, 10.334, 0.552], [2.237, 0.574, 9.588], [9.046, 1.673, 6.993], [1.393, 4.827, 2.243], [1.865, 2.249, 1.16], [5.574, 9.282, 3.934], [5.008, 4.047, 4.995], [0.321, 4.064, 6.444], [4.519, 2.588, 7.088], [1.527, 2.512, 4.326], [6.568, 10.485, 0.767], [5.124, 6.19, 3.314], [1.595, 6.133, 8.479], [7.226, 3.673, 7.512], [10.144, 0.14, 8.62], [7.343, 2.57, 10.3], [9.282, 0.983, 2.476], [3.077, 9.733, 1.28], [4.398, 2.185, 9.716], [6.391, 7.796, 8.909], [2.326, 1.479, 6.528], [7.236, 0.533, 9.003], [3.89, 3.782, 2.627], [7.01, 4.151, 2.866], [10.296, 2.062, 10.662], [10.273, 5.702, 4.157], [2.415, 7.288, 1.691], [0.744, 9.891, 6.393], [9.166, 8.682, 8.097], [1.125, 7.095, 6.002], [8.43, 6.228, 9.029], [9.392, 3.105, 4.703], [8.753, 6.495, 2.219], [2.745, 9.843, 4.642], [6.157, 7.807, 1.466], [4.713, 10.372, 9.559], [6.471, 8.678, 6.407], [4.097, 7.7, 6.594], [3.839, 7.798, 9.806], [8.438, 9.117, 2.882], [1.324, 0.101, 2.898], [6.217, 6.153, 6.41], [10.128, 0.513, 4.894], [3.284, 4.709, 6.92], [9.116, 8.295, 5.723], [2.19, 4.904, 4.657], [3.008, 9.563, 7.92], [5.016, 0.033, 6.945]], "Ta": [[6.002, 1.138, 10.36], [0.414, 4.107, 3.828], [6.755, 9.479, 2.344], [8.53, 1.352, 4.188], [9.065, 3.705, 6.638], [2.864, 9.682, 10.14], [6.894, 5.956, 2.522], [0.247, 1.121, 1.566], [1.563, 5.459, 6.774], [2.203, 8.885, 2.873]]}}, "run_times": ["melt and quench on the learned potential PET-MAD-S 1.6 (with VASP's single points, to correct its pressure), 4 runs (98 to 102 atoms): 7,473 to 9,599 s each on 4 vCPUs (AMD EPYC).", "r²SCAN+rVV10 relaxation in VASP, 6 runs (98 to 102 atoms): 290 to 548 s each on 16 vCPUs (AMD EPYC, Intel Xeon).", "r²SCAN response to a field in VASP, 4 runs (98 to 102 atoms): 936 to 1,709 s each on 16 vCPUs (AMD EPYC, Intel Xeon).", "r²SCAN+rVV10 force constants in VASP, 4 runs (98 to 102 atoms): 491 to 828 s each on 16 vCPUs (AMD EPYC, Intel Xeon).", "r²SCAN+rVV10 elastic constants in VASP, 6 runs (98 to 102 atoms): 798 to 1,495 s each on 16 vCPUs (AMD EPYC).", "HSE06 levels in VASP, 4 runs (98 to 102 atoms): 180 to 216 s each on 16 vCPUs (AMD EPYC, Intel Xeon).", "r²SCAN optical spectrum in VASP, 4 runs (98 to 102 atoms): 458 to 877 s each on 16 vCPUs (AMD EPYC, Intel Xeon).", "melt and quench on the learned potential PET-MAD-S 1.6, 2 runs (102 atoms): 5,418 to 5,987 s each on 4 vCPUs (Intel Xeon)."]}